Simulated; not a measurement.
{"formula": "Hf4NiAuP2", "space_group": "Pm", "property": "relaxed structure and formation energy", "method": {"name": "r²SCAN", "program": "our DFT code", "known_error": "On compounds other than oxides and halides in our tests, it missed measured formation enthalpies by 0.06 eV per atom and volumes by 1.6% on average. Its competing phases and elements may have used any of our builds. Put on one zero, their energies agreed within 0.13 meV per atom in nine of ten, but about one magnetic run in fifty ended in another state."}, "notes": ["A learned potential took the relaxation's first steps, and DFT finished it. No distortion of lower symmetry was looked for, except any that an order of spins or orbitals brings, so the crystal may be unstable against one.", "The values with spin–orbit coupling rest on a further run, with no atom moved. All the others leave it out. In our tests on six compounds, our DFT code and VASP differed by 0.01 eV per atom on average in the coupling's effect on the formation energy.", "The hull is built from a list of measured and predicted phases of these elements, in the same method. Most of those were relaxed by a learned potential and then loosely by DFT, which in a few left the potential's cell as it was.", "In our tests the cohesive energies of 22 transition metals missed by 0.4 eV per atom on average, and a compound carries its elements' errors in proportion.", "The states at the Fermi level are averaged over about 0.1 eV.", "A label such as Hf1 counts that element's sites, in the structure's order.", "Our list of phases has no other structure of this formula, so none was compared."], "structure": {"cell": {"a": 5.279, "b": 3.617, "c": 7.666, "beta": 109.83}, "sites": [["Hf", "1a", 0, 0, 0], ["Hf", "1a", 0.4864, 0, 0.455], ["Hf", "1b", 0.0526, 0.5, 0.6137], ["Hf", "1b", 0.5538, 0.5, 0.1322], ["Ni", "1a", 0.9224, 0, 0.3451], ["Au", "1b", 0.6408, 0.5, 0.7567], ["P", "1a", 0.3779, 0, 0.8569], ["P", "1b", 0.129, 0.5, 0.2649]], "relaxed_in": "r²SCAN", "before_relaxation": {"source": "a calculated one from the Open Quantum Materials Database", "space_group": "Pm", "cell": {"a": 5.3, "b": 3.637, "c": 7.673, "beta": 110.05}, "sites": [["Hf", "1a", 0, 0, 0], ["Hf", "1a", 0.4855, 0, 0.4552], ["Hf", "1b", 0.0531, 0.5, 0.615], ["Hf", "1b", 0.5513, 0.5, 0.1314], ["Ni", "1a", 0.9184, 0, 0.3448], ["Au", "1b", 0.6412, 0.5, 0.7571], ["P", "1a", 0.3763, 0, 0.8565], ["P", "1b", 0.1296, 0.5, 0.2651]]}}, "values": {"formation_energy_eV_per_atom": -0.941, "energy_above_hull_meV_per_atom": 87, "cohesive_energy_eV_per_atom": 5.98, "band_gap_eV": 0.0, "states_at_fermi_level_per_eV_per_atom": 0.55, "unenhanced_sommerfeld_coefficient_mJ_per_K2_per_mol_of_atoms": 1.29, "density_g_per_cm3": 12.44, "volume_Å3_per_atom": 17.21, "magnetic_order": "none", "formation_energy_with_spin_orbit_eV_per_atom": -0.956, "band_gap_with_spin_orbit_eV": 0.0, "states_at_fermi_level_with_spin_orbit_per_eV_per_atom": 0.54, "dimensions_of_bonding": 3, "is_polar": true, "nearest_neighbours_Å": {"Ni–P": 2.3, "Au–P": 2.55, "Hf–P": 2.58, "Hf–Ni": 2.65}, "neighbours": {"Hf1": "4 P (1 at 2.58, 2 at 2.63 and 1 at 3.09 Å), 1 Ni at 2.81 Å, 2 Au at 2.82 Å and 9 Hf at 3.29 to 3.62 Å", "Hf2": "2 P at 2.66 Å, 2 Ni at 2.71 and 2.81 Å, 2 Au at 2.83 Å and 9 Hf at 3.18 to 3.62 Å [1 more P at 3.32 Å]", "Hf3": "2 Ni at 2.65 Å, 3 P (2 at 2.74 and 1 at 2.84 Å), 2 Au at 2.75 and 2.92 Å and 8 Hf at 3.35 to 3.62 Å", "Hf4": "4 P (2 at 2.69, 1 at 2.76 and 1 at 2.86 Å), 2 Ni at 2.75 Å, 1 Au at 3.06 Å and 8 Hf at 3.18 to 3.62 Å", "Ni": "2 P at 2.30 Å (104° apart) and 7 Hf at 2.65 to 2.81 Å", "Au": "2 P at 2.55 Å and 7 Hf at 2.75 to 3.06 Å", "P1": "2 Au at 2.55 Å and 6 Hf (5 at 2.58 to 2.74 and 1 at 3.09 Å)", "P2": "2 Ni at 2.30 Å (104° apart) and 7 Hf at 2.63 to 2.86 Å"}, "shortest_distances_of_other_pairs_Å": {"Ni–Ni": 3.62, "Au–Au": 3.62}, "lowest_mixture_of_other_formulas": [{"formula": "Hf2NiP", "space_group": "P2_1/m", "share_of_atoms": 0.5, "formation_energy_eV_per_atom": -1.039, "structure_is_from": "the Materials Project"}, {"formula": "Hf3Au4", "space_group": "I4/mmm", "share_of_atoms": 0.219, "formation_energy_eV_per_atom": -0.602, "structure_is_from": "OQMD"}, {"formula": "Hf3P2", "space_group": "Pnma", "share_of_atoms": 0.156, "formation_energy_eV_per_atom": -1.26, "structure_is_from": "the Materials Project"}, {"formula": "HfP", "space_group": "P6_3/mmc", "share_of_atoms": 0.125, "formation_energy_eV_per_atom": -1.437, "structure_is_from": "the Materials Project"}], "energy_above_that_mixture_meV_per_atom": 87}, "notes_on_the_results": {"notes": ["Through their 4 P, Hf1 and Hf4 each share edges with 5 Hf, and corners with 12 Hf (Hf–P–Hf 72 to 161°). Through its 2 P, Hf2 shares an edge with 1 Hf, and corners with 10 Hf (Hf–P–Hf 72 to 147°). Through its 3 P, Hf3 shares an edge with 1 Hf, and corners with 14 Hf (Hf–P–Hf 78 to 161°). That count leaves out Ni and Au.", "The formation energy is relative to hcp Hf, ferromagnetic fcc Ni, fcc Au and black P (measured enthalpies usually start from red P or else from white P, which lies higher).", "No lower state came from starting with parallel or opposed spins. The first, coarse run had moments, which died in the relaxation."]}, "run_times": {"relaxation_and_ground_state": ["The learned potential PET-OMat, first guess at the structure, which DFT may not use (8 atoms): 7 s on 4 vCPUs (Intel Xeon).", "Our DFT code, r²SCAN single point, 9 runs (8 atoms): from 17 s (240 k-points, light settings) to 2.3 min (240 k-points, spin-polarised, light settings) on 4 vCPUs (Intel Xeon), summing to 7.9 min.", "Our DFT code, r²SCAN single point, 6 runs: from 16 s (16 atoms, 135 k-points, spin-polarised, light settings) to 99 s (16 atoms, 120 k-points, spin-polarised, light settings) on 16 vCPUs, summing to 4.7 min.", "Our DFT code, r²SCAN relaxation, 2 runs (8 atoms, 270 k-points, spin-polarised, 6 steps): 23 to 31 s each on 16 vCPUs (AMD EPYC).", "Our DFT code, r²SCAN single point with band energies (8 atoms, 320 k-points, bands at 452 k-points): 17 s on 16 vCPUs (AMD EPYC).", "Our DFT code, r²SCAN single point with density of states (8 atoms, 150 k-points, 1,200-point k-mesh for the density of states): 17 s on 16 vCPUs (AMD EPYC).", "Our DFT code, r²SCAN+SOC single point with density of states (8 atoms, 150 k-points, 1,200-point k-mesh for the density of states): 1.7 min on 16 vCPUs (Intel Xeon).", "Together these used 2.6 vCPU-hours."]}}